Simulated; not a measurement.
{"formula": "Sr3GeO", "space_group": "Pnma", "property": "vacancy", "of": {"defect": "O vacancy", "charge": 0}, "method": {"name": "r²SCAN+rVV10 supercell, relaxed in a fixed cell", "program": "dft", "known_error": "In 25 pure metals the vacancy's energy was 0.3 eV from the measured one on average and up to 1.1 eV off, and O's in twelve oxides 0.8 eV and up to 1.9; no alloy or metallic compound was checked, and of magnetic compounds only two oxides, whose O vacancies were 0.3 and 0.9 eV too high."}, "notes": ["It is in a supercell of 60 atoms that repeats every 10.1 Å.", "In the compound the chemical potential of O is at most its element's, and wherever it is lower, the vacancy costs less by as much.", "Only the neutral defect was calculated, though in a crystal with a gap a charged one may cost less."], "caution": "The crystal's structure or ground state is in some doubt; see the notes after the results.", "structure": {"cell": {"a": 7.109, "b": 10.06, "c": 7.109}, "sites": [["Sr", "4c", 0.0073, 0.25, 0.0575], ["Sr", "8d", 0.2234, 0.0297, 0.7231], ["Ge", "4c", 0.4805, 0.25, -0.0046], ["O", "4a", 0, 0, 0]], "relaxed_in": "r²SCAN+rVV10", "starting_structure": "a measured one from the Crystallography Open Database"}, "values": {"formation_energy_with_its_atom_put_in_its_element_eV": 7.09, "the_same_with_no_atom_moved_eV": 7.27, "element_as": "O₂ molecules", "change_of_net_moment_muB": 0.0}, "ground_state": {"method": "r²SCAN+rVV10", "program": "dft", "energy_above_hull_meV_per_atom": 0, "magnetic_order": "none"}, "notes_on_the_results": {"notes": ["Relaxing moves the nearest atoms: 6 Sr by 0.09 Å outwards on average.", "The crystal's gap in r²SCAN+rVV10 is 0.54 eV, and the vacancy leaves 2.0 electrons in it, about 0.2 eV above the valence band.", "A learned potential (PET-OMat) gave DFT its first guess, and found no other low minimum by pushing the atoms around this vacancy.", "The remaining notes are on the crystal's structure and ground state.", "At its size, the gap in r²SCAN+rVV10 is typically 20 to 40% too narrow, by our tests, and can be under half the real one."]}, "run_times": {"this_property": ["The learned potential PET-OMat, relaxations of a supercell with a vacancy (59 atoms, 1 defect position): 23 s on 16 vCPUs (AMD EPYC).", "r²SCAN+rVV10 relaxation in a fixed cell, 2 runs (8 k-points): 3.6 min (60 atoms, 3 steps) and 5.7 min (59 atoms, 4 steps) on 16 vCPUs (Intel Xeon).", "r²SCAN+rVV10 single point, 5 runs: from 22 s (20 atoms, 108 k-points) to 3.7 min (59 atoms, 8 k-points, spin-polarised) on 16 vCPUs, summing to 8.2 min.", "r²SCAN+rVV10 single point (20 atoms, 24 k-points): 23 s on 4 vCPUs (AMD EPYC).", "Together these used 4.8 vCPU-hours.", "Its runs, timed or not, include those on the perfect crystal, but not any shared ones behind its element's energy."]}}